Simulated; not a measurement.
{"reaction": "SiH2Cl2 + NH3 → SiH2Cl(NH2) + HCl", "what": "Exchange of Cl in dichlorosilane (DCS) with NH3, in the gas", "ligands": {"NH2": "amido"}, "about": "Each species is calculated as one uncharged molecule in vacuum, in its lowest form found, whatever its form in a real solid, liquid or vapour. Molecules are chosen to fill series, and some have never been made.", "series": ["Exchange of X in SiH2X2 with NH3, in the gas", "Exchange of Cl in SiH2Cl2 with a co-reactant, in the gas"], "method": {"program": "The DFT code, in Gaussian basis sets, with all electrons and scalar relativity (X2C).", "structures": "Shapes, conformers and spins were searched with the learned potential OrbMol-v2. The lowest few of each spin were then relaxed in PBE0-D3(BJ), which also gave the harmonic vibrations. That used x2c-TZVPPall on C and H, and the energies' basis on other atoms.", "energies": "Single points on those structures, each with a search for lower electronic states, in x2c-TZVPPall (quadruple zeta from K on) with added diffuse functions, and with no counterpoise correction. Open shells are unrestricted, and so is a singlet where that lowers it. Each species has the spin that is lowest in ωB97M-V, which is the main method. ωB97M(2) is a double hybrid.", "CCSD(T)": "On restricted Hartree–Fock orbitals, in x2c-TZVPPall, plus MP2's change on going to x2c-QZVPPall with added diffuse functions. Hf to Hg instead have cc-pwCVTZ-PP and cc-pwCVQZ-PP, with core potentials. The valence is correlated, with any shells just under it, and the rest is frozen. It isn't extrapolated to a complete basis.", "thermal_terms": "An ideal gas at 1 bar, of rigid rotors with PBE0-D3(BJ)'s unscaled harmonic vibrations. The entropy of modes under about 100 cm⁻¹ is damped by Grimme's formula. Only one conformer counts, so entropies and free energies of floppy molecules are rough. All the methods share these terms, and the spin–orbit shift.", "charges_and_bond_orders": "Intrinsic charges and spin populations come from the DFT code's own form of intrinsic atomic orbitals, and bond orders are Wiberg–Mayer indices in similar orbitals.", "spin_orbit_coupling": "Only degenerate radicals' first-order lowering is counted, from their PBE0 orbitals, or for a free atom from the DFT code's built-in PBE atom."}, "check_against_measurements": "On 30 measured exchange enthalpies (nearly all the mean, per ligand, of replacing all of a centre's halides, methyls or hydrides with HF or water), ωB97M-V is off by a mean of 5 kJ/mol (11%), and passes the marks that were set beforehand. Its changes between like molecules are 19% off, and 58 of the 58 clear ones have the right sign. The other methods' mean errors are PBE0-D3(BJ) 15% on 32, r²SCAN-D4 10% on 32, ωB97M(2) 9.7%, CCSD(T) 7.6%. Cases that the two ωB97M functionals were probably fitted to don't count for those.", "check_of_the_search": "Of 139 random reactions that were searched again, with 2.5 times the effort and other random starts, 0 of 263 species and 2 of 32 saddles came out over 4 kJ/mol lower. The largest fall in a barrier was 41 kJ/mol (13%). The reaction enthalpies moved by a mean of 0.1 kJ/mol (0.04%). That leaves out 1 whose repeat hadn't ended.", "products_less_reactants": {"enthalpy_at_298_K_kJ_per_mol": {"ωB97M-V": 26.6, "PBE0-D3(BJ)": 29.1, "r²SCAN-D4": 28.9, "ωB97M(2)": 26.0, "CCSD(T)": 25.7}, "agreement": "The 5 values agree on its sign. They span 3 kJ/mol, or 13% of ωB97M-V's.", "its_parts_kJ_per_mol": {"ωB97M-V electronic energy": 34.3, "spin–orbit shift": 0.0, "PBE0-D3(BJ) zero-point energy": -8.1, "heating to 298 K": 0.4}, "PBE0-D3(BJ)_entropy_at_298_K_J_per_mol_K": 2, "ωB97M-V_Gibbs_energy_at_1_bar_kJ_per_mol": {"298 K": 26, "500 K": 25, "700 K": 24}, "D3(BJ)_dispersion's_part_of_PBE0's_value_kJ_per_mol": 0.1}, "barrier": {"path": "One step, in the reactant's spin, in which one molecule of the co-reactant binds to the centre, and passes a hydrogen to the leaving ligand's donor atom. No other mechanism was searched, and one may be faster. Any complex of the two reactants isn't calculated here. Where a Lewis acid meets a base such as NH3 or H2O, the barrier from their complex can be higher by 100 kJ/mol or more.", "search": "It's the lowest found in 16 tries with the learned potential OrbMol-v2, refined in PBE0-D3(BJ). It was followed downhill to both sides in PBE0-D3(BJ) too.", "check_against_measurements": "This kind of step is unchecked, as the check had no such case. A check on 9 measured activation energies (of β-hydride elimination from alkyls of B, Al and Ga, and of the decay of SiH4, Si2H6 and GeH4) missed its marks, as only 5 gave a saddle in PBE0. With ωB97M-V added for such saddles, 9 of the same cases give one, and ωB97M-V is off by a mean of 10 kJ/mol (6.3%), and most on Si2H6, whose saddle lies under its products. Its changes between like molecules are 83% off, and too few are clear for a verdict.", "from_the_separate_reactants_to_the_saddle_without_tunnelling": {"enthalpy_at_298_K_kJ_per_mol": {"ωB97M-V": 38.7, "PBE0-D3(BJ)": 27.7, "r²SCAN-D4": 27.1, "ωB97M(2)": 41.0, "CCSD(T)": 43.3}, "agreement": "The 5 values agree on its sign. They span 16 kJ/mol, or 42% of ωB97M-V's.", "its_parts_kJ_per_mol": {"ωB97M-V electronic energy": 43.3, "spin–orbit shift": 0.0, "PBE0-D3(BJ) zero-point energy": 0.8, "heating to 298 K": -5.4}, "PBE0-D3(BJ)_entropy_at_298_K_J_per_mol_K": -150, "ωB97M-V_Gibbs_energy_at_1_bar_kJ_per_mol": {"298 K": 83, "500 K": 114, "700 K": 145}, "D3(BJ)_dispersion's_part_of_PBE0's_value_kJ_per_mol": -7.6}, "saddle_in_PBE0-D3(BJ)": {"imaginary_wavenumber_cm⁻¹": 187, "breaking": [{"bond": "N–H", "length_Å": 1.18, "order": 0.52}, {"bond": "Si–Cl", "length_Å": 3.027, "order": 0.11}], "forming": [{"bond": "Cl–H", "length_Å": 1.661, "order": 0.36}, {"bond": "Si–N", "length_Å": 1.813, "order": 0.69}], "moving_hydrogen's_intrinsic_charge_e": 0.29, "centre's_intrinsic_charge_e": 0.96, "atoms_Å": "Si 0.000 0.000 0.000; H -0.087 -1.284 -0.699; H 0.806 1.087 -0.559; Cl 0.702 -0.377 1.904; Cl -1.531 0.724 -2.510; N -1.685 0.620 0.253; H -1.912 0.773 -0.894; H -2.319 -0.050 0.676; H -1.738 1.492 0.768"}}, "rates": {"method": "Transition-state theory for this one path, with no tunnelling or recrossing, for a free precursor molecule in 100 Pa of the co-reactant. It's capped where the step or its reverse would outrun the collisions of hard spheres 5 Å across. Where the two bind by over about 90 kJ/mol, most of the precursor can be held as their complex, and reacts more slowly than this. It's the forward rate alone, in the high-pressure limit, so a small molecule at a reactor's pressure can be far slower, and a surface far faster. The rates aren't checked against measurements, and an error of 10 kJ/mol changes one 8-fold at 300 °C. The methods share their entropies, whose error can be tenfold too, and isn't in the spread.", "200 °C": {"log10_of_the_rate_per_s": {"ωB97M-V": -2.2, "PBE0-D3(BJ)": -1.0, "r²SCAN-D4": -0.9, "ωB97M(2)": -2.4, "CCSD(T)": -2.7}, "spread_across_methods_in_powers_of_ten": 1.8, "in_ωB97M-V": {"set_by": "the saddle", "ΔH_kJ_per_mol": 39, "log10_of_the_prefactor_of_exp(−ΔH/RT)_per_s": 2.1}}, "300 °C": {"log10_of_the_rate_per_s": {"ωB97M-V": -1.4, "PBE0-D3(BJ)": -0.4, "r²SCAN-D4": -0.3, "ωB97M(2)": -1.6, "CCSD(T)": -1.8}, "spread_across_methods_in_powers_of_ten": 1.5, "in_ωB97M-V": {"set_by": "the saddle", "ΔH_kJ_per_mol": 39, "log10_of_the_prefactor_of_exp(−ΔH/RT)_per_s": 2.2}}, "400 °C": {"log10_of_the_rate_per_s": {"ωB97M-V": -0.8, "PBE0-D3(BJ)": 0.1, "r²SCAN-D4": 0.1, "ωB97M(2)": -1.0, "CCSD(T)": -1.1}, "spread_across_methods_in_powers_of_ten": 1.3, "in_ωB97M-V": {"set_by": "the saddle", "ΔH_kJ_per_mol": 40, "log10_of_the_prefactor_of_exp(−ΔH/RT)_per_s": 2.3}}}, "species": [{"species": "SiH2Cl2", "name": "dichlorosilane (DCS)", "formula": "H2Cl2Si", "spin": "singlet", "starts_relaxed": {"by the learned potential": 16, "by DFT, until clearly higher": 3}, "in_PBE0-D3(BJ)": {"bonds_to_the_centre": [{"ligand": "H", "count": 2, "distances_Å": {"Si–H": 1.474}, "bond_order": 0.9, "relaxed_force_constant_N_per_m": 296, "ligand's_intrinsic_charge_e": -0.12}, {"ligand": "Cl", "count": 2, "distances_Å": {"Si–Cl": 2.041}, "bond_order": 0.91, "relaxed_force_constant_N_per_m": 292, "ligand's_intrinsic_charge_e": -0.32}], "angles_degrees": {"Cl–Si–Cl": [110], "Cl–Si–H": [108, 109], "H–Si–H": [113]}, "centre's_charge_e": {"intrinsic": 0.88, "Bader": 2.83}, "dipole_moment_D": 1.18, "highest_filled_level_eV": -9.12, "orbital_gap_eV": 8.76, "zero_point_energy_kJ_per_mol": 53.5, "entropy_at_298_K_J_per_mol_K": 287, "strongest_harmonic_infrared_bands_[cm⁻¹,km/mol]": [[588, 163], [864, 216], [947, 95], [2267, 59], [2282, 73]], "atoms_Å": "Si 0.000 0.000 0.000; H 1.049 -0.837 -0.610; H 0.405 1.410 0.145; Cl -0.426 -0.746 1.852; Cl -1.660 -0.078 -1.185"}}, {"species": "NH3", "name": "ammonia", "formula": "H3N", "smiles": "N", "spin": "singlet"}, {"species": "SiH2Cl(NH2)", "name": "aminochlorosilane", "formula": "H4ClNSi", "spin": "singlet", "starts_relaxed": {"by the learned potential": 24, "by DFT, until clearly higher": 3}, "in_PBE0-D3(BJ)": {"bonds_to_the_centre": [{"ligand": "H", "count": 2, "distances_Å": {"Si–H": 1.477}, "bond_order": 0.92, "relaxed_force_constant_N_per_m": 293, "ligand's_intrinsic_charge_e": -0.14}, {"ligand": "Cl", "count": 1, "distances_Å": {"Si–Cl": 2.073}, "bond_order": 0.83, "relaxed_force_constant_N_per_m": 255, "ligand's_intrinsic_charge_e": -0.37}, {"ligand": "NH2", "count": 1, "distances_Å": {"Si–N": 1.701}, "bond_order": 0.95, "relaxed_force_constant_N_per_m": 431, "ligand's_intrinsic_charge_e": -0.34}], "angles_degrees": {"Cl–Si–H": [106], "Cl–Si–N": [115], "H–Si–H": [113], "H–Si–N": [108]}, "centre's_charge_e": {"intrinsic": 0.98, "Bader": 2.89}, "dipole_moment_D": 1.96, "highest_filled_level_eV": -8.09, "orbital_gap_eV": 7.7, "zero_point_energy_kJ_per_mol": 118.1, "entropy_at_298_K_J_per_mol_K": 294, "strongest_harmonic_infrared_bands_[cm⁻¹,km/mol]": [[429, 138], [522, 154], [893, 246], [937, 116], [2267, 104]], "atoms_Å": "Si 0.000 0.000 0.000; H -0.471 -1.014 -0.965; H 0.170 1.342 -0.593; Cl -1.516 0.192 1.400; N 1.500 -0.506 0.622; H 2.063 0.124 1.170; H 1.632 -1.459 0.919"}}, {"species": "HCl", "name": "hydrogen chloride", "formula": "HCl", "smiles": "Cl", "spin": "singlet"}], "run_times": ["search over shapes, conformers and spins, with the learned potential OrbMol-v2, 4 runs (2 to 7 atoms): 9 to 22 s each on 4 vCPUs (AMD EPYC).", "PBE0-D3(BJ) relaxations and vibrations, in the DFT code, 4 runs (2 to 7 atoms): 4 to 43 s each on 4 vCPUs (AMD EPYC).", "single points in four functionals, with PBE0's charges and bond orders, in the DFT code, 5 runs (2 to 9 atoms): 8 to 29 s each on 4 vCPUs (AMD EPYC).", "CCSD(T) in a triple-zeta basis, and MP2 in a quadruple-zeta one, in the DFT code, 3 runs (5 to 9 atoms): 6 to 16 s each on 8 vCPUs (AMD EPYC).", "CCSD(T) in a triple-zeta basis, and MP2 in a quadruple-zeta one, in the DFT code, 2 runs (2 to 4 atoms): 3 s each on 4 vCPUs (AMD EPYC).", "search for the saddle point, with the learned potential OrbMol-v2 (9 atoms): 60 s on 4 vCPUs (Intel Xeon).", "PBE0-D3(BJ) saddle search and vibrations, in the DFT code (9 atoms): 66 s on 4 vCPUs (AMD EPYC)."]}